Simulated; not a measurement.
{"formula": "LiWP2O7", "space_group": "P2_1", "property": "effective masses", "method": {"name": "r²SCAN+U without spin–orbit coupling or phonons, as the bare bands' conductivity masses, averaged over each edge's carriers at 300 K", "program": "The DFT code and BoltzTraP2 26.3.1"}, "notes": ["A carrier's mass is the harmonic mean over directions.", "The distance to the next band is the least at one k-point, among the states within 0.1 eV of the edge.", "A density-of-states mass is that of one band with both spins which would hold as many carriers.", "Spin–orbit coupling on its heavy atoms can change the masses markedly.", "The moments are held in their order, which a real crystal may have lost at 300 K. Another order, even of nearly the same energy, can halve or double a heavy mass.", "These masses can depend strongly on the U, and with the same U two codes differed by a quarter in one of our tests. Real carriers in such a crystal may hop as small polarons, which are left out.", "Coordinates of k are in the reciprocal axes of the conventional cell.", "The remaining notes are on the crystal's structure and ground state.", "The gap in r²SCAN+U may be too narrow, but a U on Mo or W can also open a gap in a crystal that is really a metal.", "The magnetic orders were compared without spin–orbit coupling, which is strong on W, and can change which is lowest.", "r²SCAN+U can choose the wrong magnetic order, or give one to a crystal that really has none."], "caution": "Some of these results are doubtful; see the notes after them.", "values": {"electron_mass_mₑ": 0.52, "electron_masses_by_direction_mₑ": {"at 4° from [101]": 0.5, "along b": 0.52, "at 17° from [10−1]": 0.54}, "electron_density_of_states_mass_mₑ": 0.32, "effective_density_of_conduction_states_at_300_K_per_cm3": 4.6e+18, "conduction_bottom_at": "Γ", "distance_to_the_next_conduction_band_of_its_spin_eV": 1.03, "distance_to_the_conduction_bottom_of_the_other_spin_eV": 0.31, "hole_mass_mₑ": 14, "hole_masses_by_direction_mₑ": {"at 2° from the normal to the bc plane": 11, "along b": 13, "at 2° from c": 26}, "hole_density_of_states_mass_mₑ": 11, "effective_density_of_valence_states_at_300_K_per_cm3": 9.2e+20, "valence_top_at": "near k = (0.28, 0.04, −0.39)", "distance_to_the_next_valence_band_of_its_spin_eV": 0.0, "distance_to_the_valence_top_of_the_other_spin_eV": 2.27}, "structure": {"cell": {"a": 4.905, "b": 8.5, "c": 7.057, "beta": 108.72}, "sites": [["Li", "2a", 0.1862, 0, 0.1676], ["W", "2a", 0.2094, 0.3543, 0.2246], ["P", "2a", 0.2096, 0.0683, 0.5798], ["P", "2a", 0.4045, 0.6766, 0.0346], ["O", "2a", 0.0544, 0.5382, 0.3607], ["O", "2a", 0.1389, 0.1505, 0.3787], ["O", "2a", 0.2093, 0.8204, 0.9956], ["O", "2a", 0.2353, 0.5235, 0.01], ["O", "2a", 0.3832, 0.9202, 0.5816], ["O", "2a", 0.3929, 0.1733, 0.0892], ["O", "2a", 0.4074, 0.1947, 0.7356]], "relaxed_in": "r²SCAN+U (U = 3 eV on W)", "starting_structure": "a calculated one from the Alexandria database"}, "ground_state": {"method": "r²SCAN+U", "program": "dft", "energy_above_hull_meV_per_atom": 6, "magnetic_order": "ferromagnetic", "kind_of_order_is_decided_in_this_method": false}, "notes_on_the_results": {"notes": ["HSE06 puts the conduction bottom at zone-boundary point k = (0.5, 0, 0), so the electrons' masses may differ from these.", "The remaining notes are on the crystal's structure and ground state.", "The lowest calculated mixture of competing phases rests on the fitted energy of W, with which that metal's compounds are usually off by 0.1 eV for each of its atoms, and seldom by over 0.3. Alloys and other metal-rich compounds of W are left out in r²SCAN+U, and one of them might lower the mixture.", "The magnetic order is undecided, since the lowest states are too close to rank with confidence.", "The gap depends on the order: in r²SCAN+U and on the same k-points, another state, with opposed spins and no net moment, has a gap that is 0.20 eV wider."], "on_the_method": {"known_error": "We have no test on magnets or on bands as narrow as its holes', whose masses depend strongly on the functional and the U, and whose real carriers often hop as small polarons."}}, "run_times": {"this_property": ["r²SCAN+U single point with band energies, 6 runs (22 atoms, 144 k-points, spin-polarised): from 23 s (bands at 1 k-point) to 2.9 min (bands at 320 k-points) on 16 vCPUs, summing to 9.5 min.", "BoltzTraP2, band interpolation and Boltzmann transport (22 atoms, 7 bands, 513 irreducible k-points): 8 s on 4 vCPUs (AMD EPYC).", "Together these used 2.5 vCPU-hours."]}}